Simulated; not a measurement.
{"film": "amorphous In–Ga–Zn oxide (In:Ga:Zn = 3:2:1)", "defect": "one added F", "series": "Added F atoms in amorphous In–Ga–Zn oxide (In:Ga:Zn = 3:2:1), from site to site", "method": "Plane-wave PAW DFT in our DFT code, at the one k-point (¼, ¼, ¼) and at the film's own fixed lattice. r²SCAN found the structures, with the middle of a smooth cutoff at 330 eV in the searches and then at 540 eV. HSE06, DD-PBE0 and HISS are single points at those structures, at 510 eV. DD-PBE0 has 1/ε∞ = 0.267 of exact exchange, by the film's calculated ε∞, and HISS is a double range-separated hybrid. An even number of electrons was relaxed without spin, and then tested for a lower magnetic state in r²SCAN, but not in the hybrids. \"HSE06, relaxed\" is no single point, but has each structure converged again in HSE06. At each charge DFT relaxed starting structures about the site. Where a first round of those gave a form of the wanted sort, with an even number of electrons, a learned potential proposed more. The lowest form of that sort was taken, which needn't be the lowest in the cell. Where hops were searched, it then settled, step by step, into any lower minimum that it reaches with its charge kept, either over less than 0.2 eV or, if that minimum is no hop away, by a way no higher than its lowest hop. The film wasn't annealed about it. Only the ion F⁻ was searched, between the film's atoms or in the place of an O that it pushes out. The first starts lay within about 3.5 Å of the chosen O, and were followed wherever they relaxed to. A formation energy has the Fermi level at the same method's conduction edge, counts F from ½F₂ at rest, and has Kumagai and Oba's correction for a charge's images. The edges are from a 2×2×2 mesh through Γ. Electrons that spread over more than a quarter of the atoms are the band's, and give no value. Atoms' charges and spins, lengths and harmonic wavenumbers are r²SCAN's, the last with all but the defect's own atoms held. A free energy adds the ideal gases, those atoms' modes and an O₂'s spin states, less the chosen O's three modes for each O of the film that those atoms include or replace, and no other change in the film's vibrations or edges. To see whether the glass itself had relaxed, each of r²SCAN's forms was undone and relaxed, which can miss a gain. A form one hop away wasn't, and may include one. It's the end of a hop that was recorded, and others may end lower. In, Ga and Zn count as bonded to O, F or N within 2.65, 2.35 and 2.5 Å, and to Cl within 0.35 more. Two anions are bonded within 2.1 Å, or 2.3 with Cl. A metal's count of O leaves out an added O₂. Its bond to O is broken or made if it passes that length by 0.15 Å on both sides. Coordinates are in Å from the middle of the defect's anions, or from the O that has most of a lone hole, as are a form's distances to the chosen site and to other forms. The film's change leaves out any atom that is added or taken out, with its bonds.", "film's_making": "The film is modelled by 8 cubic, periodic and stoichiometric cells of 174 atoms, with no surface and no hydrogen of their own. A learned potential cooled each from a melt, at 10 K/ps from 1,900 to 700 K, at no pressure. r²SCAN relaxed the cells to zero pressure, though a cube keeps a shear stress of about 1 GPa, and aged them: it put a vacancy (neutral, and +2) or a proton at each O, or a hydride beside each metal atom, relaxed, undid that and relaxed again, and kept any form that was over 0.04 eV lower with no O–O or metal–metal bond. A wider search can still find lower ones. A sputtered or ALD film isn't made so, and its structure may differ.", "known_errors": "At 30 sites of ten such defects in three compositions, r²SCAN's search was repeated with up to twice the starts and other random shakes. Of their 55 forms, 51 kept their energy within 0.05 eV. The other four differed by 0.3 to 0.5 eV (20 to 35% of r²SCAN's mean gap), two each way, so a search can miss a lower form. In cells four times as large, relaxed again in r²SCAN at the lower cutoff and with no new search, 55 formation energies moved by 0.13 eV, and 39 levels by 0.12 (root mean squares; both about 9% of that gap). Those of charged added O, of two holes and of two trapped electrons moved by up to 0.5. At the same structures, 16 r²SCAN levels differed in VASP by 0.04 eV, and 47 formation energies by 0.08 (root mean squares; 3 and 6% of that gap).", "lab_check": "No energy or level of this defect in an amorphous film was compared with a measurement, so those and their trends with composition are unchecked. In crystals, the enthalpies of making ZnF₂ and GaF₃ from their metals' oxides and F₂, with O₂ given off, were compared with measured ones, at 298 K and with r²SCAN's harmonic modes. HSE06's were 2.5% off (0.05 eV for each F; a root mean square), within our bar of 0.2 eV, r²SCAN's and DD-PBE0's 3%, and HISS's 6%. HSE06's gap of amorphous InGaZnO₄ is 21% under measured ones, and DD-PBE0's and HISS's are 8 to 9% over.", "cell": {"atoms": "In36 Ga24 Zn12 O102", "side_Å": 13.07, "film's_density_g/cm³": 6.15}, "site": "cell 7, site 76, an O that was chosen at random, apart from its cell's others", "cell's_gap_eV": {"r²SCAN": 1.29, "HSE06": 2.39, "DD-PBE0": 3.25, "HISS": 3.32, "HSE06, relaxed": 2.43}, "calculated_static_permittivity_in_the_correction": 14.0, "charges": [{"charge": "−1", "starting_structures": "45", "it_is": "a fluoride ion", "its_anions": [{"atom": "F", "its_metals_(and_how_many_O_each_has)": "Ga at 2.00 Å (4 O), In at 2.30 Å (5 O), In at 2.51 Å (4 O)", "Bader_charge_e": -0.8}], "from_the_chosen_site_Å": 3.72, "film's_change": {"furthest_move": "O by 0.42 Å", "bonds_made": "1 In–O"}, "atoms_within_3.5_Å_xyz": "F 0.00 0.00 0.00; Ga -0.74 -1.58 -0.97; In -1.09 -0.63 1.93; In 1.33 2.06 0.52; O -0.63 -2.40 0.72; O -0.32 1.95 1.67; O 0.44 -1.13 -2.35; O -2.73 0.12 0.82; O -2.12 -0.65 -1.86; O 2.92 0.73 0.31; O 0.79 2.82 -1.34", "its_own_atoms'_wavenumbers_cm⁻¹": [359, 277, 176], "formation_energy_eV": {"r²SCAN": -2.98, "HSE06": -2.93, "DD-PBE0": -3.33, "HISS": -3.59, "HSE06, relaxed": -2.95}, "of_which_the_images'_correction_in_r²SCAN_eV": 0.09, "to_add_for_a_free_energy_eV": {"against": "1 bar of F₂", "100 °C": 0.32, "250 °C": 0.44}}], "note_on_the_runs": "A run of rough relaxations has up to four, with the time of all and the steps of the longest.", "run_times": ["rough r²SCAN relaxations of a search, in our DFT code, 13 runs (174 to 175 atoms): 105 to 960 s each on 4 vCPUs (AMD EPYC, Intel Xeon).", "relaxations with a learned potential, and not DFT (175 atoms): 8 s on one shared H100.", "r²SCAN relaxation and single point, in our DFT code (175 atoms): 224 s on 8 vCPUs (AMD EPYC).", "single points in HSE06, DD-PBE0, HISS, with the search for lower states, in our DFT code (175 atoms): 45 s on one H100.", "HSE06 relaxation and single point, in our DFT code (175 atoms): 39 s on one H100.", "r²SCAN force constants by finite differences, in our DFT code, 2 runs (174 to 175 atoms): 210 to 223 s each on 8 vCPUs (AMD EPYC).", "the molecule F₂ in each method, with its modes, in our DFT code (2 atoms): 270 s on 8 vCPUs (AMD EPYC).", "rough r²SCAN relaxations of a search, in our DFT code (174 atoms): 15 s on one H200.", "r²SCAN relaxation and single point, in our DFT code (174 atoms): 17 s on one H200.", "single points in HSE06, DD-PBE0, HISS, with the search for lower states, in our DFT code (174 atoms): 40 s on one H200.", "HSE06 relaxation and single point, in our DFT code (174 atoms): 29 s on one H200.", "single points in r²SCAN, HSE06, DD-PBE0, HISS, with the search for lower states, in our DFT code (174 atoms): 172 s on one H200.", "single points in HSE06, with the search for lower states, in our DFT code (174 atoms): 41 s on one H200."]}